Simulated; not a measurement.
{"formula": "Li2NpN2", "space_group": "P-3m1", "property": "magnetic ground state among collinear orders", "method": {"name": "r²SCAN", "program": "dft", "known_error": "On compounds of Ce, Yb and the actinides in our tests, it told rightly whether a magnet has a net moment or is an antiferromagnet in 29 of 41, and gave moments to 30 of 43 that have no magnetic order."}, "notes": ["The moments are spins alone, and a site's is that within a sphere whose radius is about 0.4 of its atom's shortest bond.", "The values with spin–orbit coupling rest on a further run, with no atom moved and the spins started along c. All the others leave it out. A small change in an actinide's spin doesn't show that the coupling matters little.", "A partly filled 5f shell has several states in r²SCAN, and a calculation can end in one that is up to 0.1 eV per atom above the lowest, with another gap and another ranking of the magnetic orders.", "The moments on neptunium are the spins alone, without the orbital moment, which opposes the spin and is usually as large or larger. The real moments on neptunium, and their order, may be quite different, or they may vanish.", "r²SCAN puts the filled 5f levels of neptunium too high and the empty ones too low, so the real gap may be much wider than r²SCAN's.", "With spin–orbit coupling a gap in r²SCAN is usually too narrow, so it needn't be nearer the real one than the gap without."], "caution": "Some of these results are doubtful; see the notes after them.", "values": {"magnetic_order": "antiferromagnetic", "kind_of_order_is_decided_in_this_method": false, "net_moment_μB_per_formula_unit": 0.0, "site_moments_μB": {"Np": [2.7, -2.7], "N": [0.11, -0.11]}, "with_spin_orbit": {"sizes_of_spin_moments_μB": {"Np": 2.55}}, "without_it_on_the_same_k_points": {"sizes_of_spin_moments_μB": {"Np": 2.7}}}, "structure": {"cell": {"a": 3.5, "c": 5.503}, "sites": [["Li", "2d", "1/3", "2/3", 0.3944], ["Np", "1a", 0, 0, 0], ["N", "2d", "1/3", "2/3", 0.772]], "relaxed_in": "r²SCAN", "starting_structure": "a calculated one, made by putting other elements into a structure from the Materials Project or the Crystallography Open Database and relaxing it with the learned potential PET-OMat"}, "ground_state": {"method": "r²SCAN", "program": "dft", "energy_above_hull_meV_per_atom": 0}, "notes_on_the_results": {"notes": ["By their coarse meshes of k-points, the list's energies can be several meV off.", "The magnetic order is undecided, since the lowest states are too close to rank with confidence. One of them has a net moment of 3.0 μB per formula unit, and the values are for another. Spins are parallel out to 3.50 Å, and opposed in all of the Np–Np pairs at 5.50 Å and in none at 6.06 Å. The spins form alternating (001) layers, 5.5 Å apart.", "This is the lowest state found from nine collinear starts. The list's distances and energies, per Np, are from rougher runs with fewer k-points, on the structure relaxed from parallel spins. With the full k-points, and relaxed only where that promised a gain, this state lies 0.7 meV per Np below parallel spins. Relaxing this order promised next to no gain, so its structure is the one to which the parallel start relaxed. The gap depends on the order: in r²SCAN and on the same k-points, another state, with a net moment of 3.0 μB per formula unit, has a gap that is 0.25 eV narrower. The list leaves out further states, from +45 up."]}}